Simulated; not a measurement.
{"formula": "Mg6Au5In", "space_group": "Immm", "property": "Mössbauer parameters", "of": {"nucleus": "197Au"}, "method": {"name": "r²SCAN", "program": "dft", "known_error": "Those of linear gold(I) were 11 to 38% too small, and those of square-planar gold(III) up to 1.9 mm/s off, most of all where the measured one is near zero."}, "notes": ["Spin–orbit coupling is left out, which can move the gradients at and beside Au and In. In our tests it moved some heavy elements' by next to nothing, and Bi's in Bi₂Se₃ by over half.", "The line was fitted to shifts from −1.47 to +2.45 mm/s, so one outside that range may be further off."], "caution": "Some of these results are doubtful; see the notes after them.", "values": {"sites": {"Au1": {"isomer_shift_mm_per_s": null, "quadrupole_splitting_mm_per_s": -0.12}, "Au2": {"isomer_shift_mm_per_s": null, "quadrupole_splitting_mm_per_s": null}, "Au3": {"isomer_shift_mm_per_s": null, "quadrupole_splitting_mm_per_s": -0.09}}}, "structure": {"cell": {"a": 4.665, "b": 6.669, "c": 14.009}, "sites": [["Mg", "4g", 0, 0.2286, 0], ["Mg", "8l", 0, 0.2608, 0.3261], ["Au", "2b", 0, 0.5, 0.5], ["Au", "4i", 0, 0, 0.1692], ["Au", "4j", 0.5, 0, 0.3453], ["In", "2c", 0.5, 0.5, 0]], "relaxed_in": "r²SCAN", "starting_structure": "a calculated one from the Alexandria database"}, "ground_state": {"method": "r²SCAN", "program": "dft", "energy_above_hull_meV_per_atom": 23, "magnetic_order": "none"}, "notes_on_the_results": {"notes": ["The parameters are for atoms at rest. Velocities are for the γ ray of 77.3 keV. The splitting has the sign of eQVzz, for the ground level's tabulated quadrupole moment Q of +547 mb (Stone, IAEA, INDC(NDS)-0833, 2021). A site's number counts its element's sites in the structure's order.", "At Au1 the isomer shift comes out as +4.52 mm/s.", "At Au1, a coarser mesh of k-points changes the quadrupole splitting by 0.07 mm/s.", "So its gradient, in 10²¹ V/m², isn't given as a value: Vzz = −1.09 along c and η = 0.42.", "At Au2 the isomer shift comes out as +4.65 mm/s.", "At Au2 the calculation gives a quadrupole splitting of +0.03 mm/s, from Vzz = +0.26 along c and η = 0.47 (a coarser mesh of k-points changes it by 0.08 mm/s), with Vzz in 10²¹ V/m². The mesh changes the quadrupole splitting by more than its size, so it isn't given as a value.", "At Au3 the isomer shift comes out as +4.20 mm/s.", "At Au3, a coarser mesh of k-points changes the quadrupole splitting by 0.09 mm/s.", "So its gradient, in 10²¹ V/m², isn't given as a value: Vzz = −0.85 along a and η = 0.54.", "By Löwdin's projections in the DFT code, Au1's d orbitals hold 9.81 electrons, and dxy + dx²−y² − (dxz + dyz)/2 − dz² is −0.02, with z along the axis of Vzz; Au2's d orbitals hold 9.83 electrons, and dxy + dx²−y² − (dxz + dyz)/2 − dz² is 0.00, with z along the axis of Vzz; Au3's d orbitals hold 9.81 electrons, and dxy + dx²−y² − (dxz + dyz)/2 − dz² is +0.01, with z along the axis of Vzz. These counts move charge from anions to cations, so they compare only between sites with like neighbours, and to about 0.03 electron. A positive imbalance makes Vzz more positive, but uneven p orbitals, which aren't counted, often outweigh it.", "The isomer shift is against a source in Pt, from the density at the nucleus by a straight line that is fitted to the measured shifts of 12 sites. It misses those by nearly a fifth of their range, so the shift isn't given as a value."]}, "run_times": {"this_property": ["r²SCAN single point with electric field gradients (12 atoms, 960 k-points): 2.2 min on 4 vCPUs (Intel Xeon).", "r²SCAN single point with electric field gradients on a coarser k-mesh as a check (12 atoms, 432 k-points): 51 s on 4 vCPUs (Intel Xeon).", "r²SCAN single point (12 atoms, 432 k-points): 13 s on 16 vCPUs (AMD EPYC).", "Together these used 16 vCPU-minutes."]}}